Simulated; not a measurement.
{"formula": "Ta3Mo3N4", "space_group": "P4mm", "property": "relaxed structure and formation energy", "method": {"name": "r²SCAN", "program": "dft", "known_error": "On compounds other than oxides and halides in our tests, it missed measured formation enthalpies by 0.06 eV per atom and volumes by 1.6% on average. Its competing phases and elements may have used any of our builds. Put on one zero, their energies agreed within 0.13 meV per atom in nine of ten, but about one magnetic run in fifty ended in another state."}, "notes": ["A learned potential took the relaxation's first steps, and DFT finished it. No distortion of lower symmetry was looked for, except any that an order of spins or orbitals brings, so the crystal may be unstable against one.", "The values with spin–orbit coupling rest on a further run, with no atom moved. All the others leave it out.", "The hull is built from a list of measured and predicted phases of these elements, in the same method. Most of those were relaxed by a learned potential and then loosely by DFT, which in a few left the potential's cell as it was.", "In our tests the cohesive energies of 22 transition metals missed by 0.4 eV per atom on average, and a compound carries its elements' errors in proportion.", "The states at the Fermi level are averaged over about 0.1 eV.", "A label such as Ta1 counts that element's sites, in the structure's order.", "The formation energy is relative to bcc Ta, bcc Mo and N₂ molecules.", "Our list of phases has no other structure of this formula, so none was compared.", "The relaxed crystal is itself among the listed phases, one from the Materials Project."], "values": {"formation_energy_eV_per_atom": -0.862, "energy_above_hull_meV_per_atom": 62, "cohesive_energy_eV_per_atom": 6.85, "band_gap_eV": 0.0, "states_at_fermi_level_per_eV_per_atom": 0.3, "unenhanced_sommerfeld_coefficient_mJ_per_K2_per_mol_of_atoms": 0.7, "density_g_per_cm3": 12.72, "volume_Å3_per_atom": 11.57, "magnetic_order": "none", "formation_energy_with_spin_orbit_eV_per_atom": -0.857, "band_gap_with_spin_orbit_eV": 0.0, "states_at_fermi_level_with_spin_orbit_per_eV_per_atom": 0.3, "dimensions_of_bonding": 3, "is_polar": true, "nearest_neighbours_Å": {"Mo–N": 2.13, "Ta–N": 2.17}, "neighbours": {"Ta1": "5 N (4 at 2.17 and 1 at 2.25 Å), 8 Mo (4 at 2.83 and 4 at 3.37 Å) and 4 Ta at 3.03 Å", "Ta2 and Ta3": "5 N at 2.17 to 2.27 Å, 4 Mo at 2.82 to 2.87 Å and 8 Ta at 3.03 to 3.39 Å", "Mo1": "2 N at 2.13 and 2.26 Å (180° apart), 8 Mo (4 at 2.79 and 4 at 3.03 Å) and 4 Ta at 2.87 Å", "Mo2": "2 N at 2.23 Å (180° apart), 8 Ta (4 at 2.82 and 4 at 2.83 Å) and 4 Mo at 3.03 Å", "Mo3": "5 N (4 at 2.17 and 1 at 2.22 Å), 8 Mo (4 at 2.79 and 4 at 3.03 Å) and 4 Ta at 3.37 Å", "N1 and N3": "5 Ta at 2.17 to 2.27 Å and 1 Mo at 2.23 to 2.26 Å", "N2": "5 Mo (1 at 2.13 and 4 at 2.17 Å) and 1 Ta at 2.25 Å", "N4": "4 Ta at 2.17 Å and 2 Mo at 2.22 and 2.23 Å"}, "lowest_mixture_of_other_formulas": [{"formula": "TaN", "space_group": "P-62m", "share_of_atoms": 0.6, "formation_energy_eV_per_atom": -1.359, "structure_is_from": "the Materials Project"}, {"formula": "Mo", "share_of_atoms": 0.217}, {"formula": "Mo5N6", "space_group": "P6_3/mcm", "share_of_atoms": 0.183, "formation_energy_eV_per_atom": -0.595, "structure_is_by_analogy": true}], "energy_above_that_mixture_meV_per_atom": 62}, "structure": {"cell": {"a": 3.029, "c": 12.614}, "sites": [["Ta", "1a", 0, 0, 0], ["Ta", "1a", 0, 0, 0.2928], ["Ta", "1b", 0.5, 0.5, 0.5012], ["Mo", "1a", 0, 0, 0.6521], ["Mo", "1b", 0.5, 0.5, 0.1471], ["Mo", "1b", 0.5, 0.5, 0.794], ["N", "1a", 0, 0, 0.4731], ["N", "1a", 0, 0, 0.8213], ["N", "1b", 0.5, 0.5, 0.3242], ["N", "1b", 0.5, 0.5, 0.9701]], "relaxed_in": "r²SCAN", "before_relaxation": {"source": "a calculated one from the Materials Project", "space_group": "P4mm", "cell": {"a": 3.049, "c": 12.667}, "sites": [["Ta", "1a", 0, 0, 0], ["Ta", "1a", 0, 0, 0.2935], ["Ta", "1b", 0.5, 0.5, 0.4998], ["Mo", "1a", 0, 0, 0.6513], ["Mo", "1b", 0.5, 0.5, 0.1474], ["Mo", "1b", 0.5, 0.5, 0.7942], ["N", "1a", 0, 0, 0.4728], ["N", "1a", 0, 0, 0.8217], ["N", "1b", 0.5, 0.5, 0.324], ["N", "1b", 0.5, 0.5, 0.9705]]}}, "notes_on_the_results": {"notes": ["Through its 5 N, Ta1 shares edges with 4 Ta and 4 Mo, and corners with 4 Ta (Ta–N–Ta 160°) and 5 Mo. Through their 5 N, Ta2 and Ta3 each share edges with 8 Ta, and corners with 4 Ta (Ta–N–Ta 159 to 161°) and 5 Mo. Through its 2 N, Mo1 shares corners with 6 Ta and 4 Mo (Mo–N–Mo 81°). Through its 2 N, Mo2 shares corners with 9 Ta and 1 Mo (Mo–N–Mo 180°). Through its 5 N, Mo3 shares edges with 4 Ta and 4 Mo, and corners with 9 Mo (Mo–N–Mo 81 to 180°).", "No lower state came from starting with parallel or opposed spins."]}, "run_times": {"relaxation_and_ground_state": ["r²SCAN single point, 10 runs: from 12 s (10 atoms, 256 k-points, light settings) to 42 s (20 atoms, 128 k-points, spin-polarised, light settings) on 4 vCPUs (AMD EPYC), summing to 4.1 min.", "r²SCAN single point (20 atoms, 128 k-points, spin-polarised, light settings): 17 s on 16 vCPUs (AMD EPYC).", "r²SCAN relaxation (10 atoms, 288 k-points, 6 steps): 26 s on 4 vCPUs (AMD EPYC).", "r²SCAN relaxation (10 atoms, 768 k-points, 5 steps): 13 s on 16 vCPUs (AMD EPYC).", "r²SCAN single point with band energies (10 atoms, 392 k-points, bands at 196 k-points): 11 s on 16 vCPUs (AMD EPYC).", "r²SCAN single point with density of states (10 atoms, 200 k-points, 1,600-point k-mesh for the density of states): 26 s on 4 vCPUs (AMD EPYC).", "r²SCAN+SOC single point with density of states (10 atoms, 200 k-points, 1,600-point k-mesh for the density of states): 24 s on 16 vCPUs (AMD EPYC).", "Together these used 37 vCPU-minutes."]}}